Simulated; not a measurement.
{"title": "A matched pair for the selective deposition of Ru: Ru(tmm)(CO)₃, with aniline as the inhibitor, on Ru(0001) and on aminated cristobalite", "precursor": "Ru(tmm)(CO)₃ [tricarbonyl(trimethylenemethane)ruthenium]", "inhibitor": "aniline", "co-reactant": "H₂ [hydrogen]", "series": ["Selective deposition: Ru(tmm)(CO)₃ [tricarbonyl(trimethylenemethane)ruthenium], after aniline, on two surfaces. The first is bare Ru(0001), and the second is each member in turn"], "method": "Plane-wave PAW DFT, on periodic slabs. Learned potentials quenched any glass and proposed the poses and paths, and r²SCAN+rVV10 refined the lowest, so it gives the structures, bond lengths and charges. The other functionals' energies are single points on those structures, with hybrids only where the slab has a gap. A lower pose or path may exist, and only a few sorts of first reaction were searched. On a layer those were up to three sorts at what is left of the surface, and one attack on the inhibitor.", "known_errors": "Such calculations failed our test of whether they predict a measured selectivity. A kinetic rule, which we fixed beforehand, turned their energies into a call of growth on one surface, on the other, or with no selectivity. It was right for 22 of 50 published cases (44%), where always saying “no selectivity” is right for 25. Of the 25 selective cases it got 6 and had 3 backwards, and it called 9 of the other 25 selective. Where all the functionals agreed it was right for 19 of 38. On 24 further cases it got 11, as does that same guess. This tests the slabs, the energies and that rule together, and says nothing of any one energy's accuracy. The simpler comparisons of rates that are given here weren't tested themselves, and neither they nor the methods' agreement should be read as a forecast of whether or where a film grows. Each surface is one small, ideal patch, which is taken to stay as it is. A rate is that of the most reactive site that was found, however scarce, so a face with few such sites can seem as reactive as one with many. Steps, grain boundaries, dirt, later reactions, the precursor's decomposition in the gas and the growth of nuclei are left out, so a ratio of first steps' rates isn't a film's selectivity. This method's transition states missed our check against measurements: r²SCAN+rVV10 put 18 of 19, mostly of small molecules on silicon and metals, lower against the gas than experiments do, and was off by 0.38 eV on average (76% of their mean size, or 3.7 decades in a rate at 250 °C), and rev-vdW-DF2 by 0.30 eV (59%). A second check judged r²SCAN+rVV10's mean errors by pass marks that we fixed beforehand. Its measurements are mostly of small molecules, and its desorptions mostly of weakly bound ones, near 200 K. The 55 free-energy barriers to desorption from metals were 22% off, mostly too high, which passes, but is no better than guessing one value for all (rev-vdW-DF2 was 30% off, mostly too low, and misses). Without Au and Ag r²SCAN+rVV10's error is 32%, which would miss. The 31 on bare oxides and graphite were 18% off, which passes (rev-vdW-DF2 was 29% off, and misses). The 20 prefactors of desorption were 1.5 decades off, mostly too high, which only just passes, but is no better than guessing one value for all. The 16 free-energy barriers to a first reaction on metals were 26% off, mostly too low, which misses (rev-vdW-DF2 was 26% off, mostly too low, and misses). The 14 free-energy barriers to a layer's decomposition on metals were 51% off, mostly too high, which misses, and is no better than guessing one value for all (rev-vdW-DF2 was 50% off, and misses). The worst was four times too high, in a perfect layer that left its fragments no free site, and 3 more layers gave no value. The 10 chances that a precursor reacts at a collision were 4.2 decades off, too high in 8, which misses, and is no better than guessing one value for all (rev-vdW-DF2 was 4.0 decades off, too high in 8, and misses). About half of those references are our estimates from the dose that saturates a face, whereas the calculation is for its best site. The 12 chances that H₂ or CH₄ reacts at a collision with a metal were 1.6 decades off, too high in 12, which passes (rev-vdW-DF2 was 1.0 decades off, too high in 10, and passes). The 43 full layers' densities were 27% off, which misses. On metals the outcome was right for 42 of 43 molecules that react on heating, and 18 of 27 that leave whole, which misses. Another 5 of its slowest cases hadn't ended. No rate was checked for a precursor of Mo, Ru or Hf, on a native oxide, or for any precursor on a layer. The aminated cristobalite slab isn't in its lowest form. The values here count from the slab as it was prepared, unless they say otherwise. We didn't test whether a state has taken a lower form.", "definitions": "Energies are electronic ones, in eV, with no zero-point term. A binding energy, a top and a reaction energy count from the surface and the molecule apart, and are negative where they lie lower. A reaction's top is its highest saddle, or what stands in for one, and its products may lie higher still. Its barrier is that top above the whole molecule's bound state, as it's given. No barrier was searched between that state and the gas or a path's start, so the desorption barrier is taken as the binding's size. A reaction's values are those of the site where its path was followed, and its product may lie lower at another. A table of the fastest reaction's rates takes each method's own fastest at each temperature. But on a layer each reaction's way in from the gas was followed too, and gives the top where it's the harder step. A layer's loss counts from the intact layer, with any co-reactant apart. It's that of one of the better-held molecules, so a weaker one may go sooner, and the last ones later. A method that has no value for it is given r²SCAN+rVV10's in the fates. Those and the uptakes are a freshly dosed layer's, before any co-reactant. A star marks what is bound to the surface, and ·H a molecule or ligand that has taken up a hydrogen.", "rates": {"about": "Rates are by transition-state theory, from each named method's energies on r²SCAN+rVV10's structures, with a value for each temperature. The spread is the range of the methods' logarithms. rev-vdW-DF2 and optB88-vdW are close kin, so their agreement shows little. Gases are ideal, with their translation, rigid rotation, symmetry number and spin. Calculated vibrations are r²SCAN+rVV10's harmonic ones, of the whole molecule and of the surface's light atoms that it engages. A small imaginary one counts as real, and any under 50 cm⁻¹ is raised to that. Estimated vibrations come from a rule of ours, which turns a gas's rigid motions into soft vibrations and is fitted to calculated ones, so their prefactors are only typical ones. On 919 calculated states, most of them outside that fit, it misses the free energy's thermal part by 12% on average (about 13-fold in a rate at 280 °C), and by far more with bulky ligands, so it's shifted to match a like calculated state where there is one. For a bulky precursor that is bonded or reacting on an insulator's layer, that shift instead comes from fits of ours to how tightly its structure is held, made on about 4,000 calculated states. With each face left out in turn, they miss those states' thermal part by 5% on average (about threefold in a rate at 250 °C). They're less sure in the most crowded states, and at a top that is no saddle. On a conductor's layer the same fits are used, and are less sure, since they were made on insulators. They're corrected there by half of their mean miss on the clean face, for that precursor or else for others. Every site is taken to cover 0.2 nm², to match the calculated one, to ignore its neighbours and to trap each molecule that strikes it while it's empty. Desorption follows from that by detailed balance. “At once” marks a constant over kT/h, about 10¹³ s⁻¹, where this theory fails and no spread is given. A reaction's rate is how fast an unreacted site is converted for good, if that were its only reaction. A product can fall back until its by-product leaves, or until a further step uses it up, which is assumed to take a second. Only the time that a site spends unreacted is counted, so a rate can exceed that step's. A layer's group that leaves as a molecule counts as lost only once it's in the gas. An H atom that splits off an arriving molecule on a metal is assumed not to return. The rate includes the wait for a molecule, so it can't exceed the collisions, and methods that all reach that limit may still differ on the barrier. Tunnelling, other conformers and a weakly bound molecule's free gliding are left out, so the spread isn't the whole error. These are single steps on an ideal face, and not rates of growth.", "celsius": [150, 250, 350], "pressures_Pa": {"precursor": 10, "inhibitor": 100, "co-reactant": 100}}, "surfaces": {"Ru(0001)": {"is": "bare Ru(0001)", "work_function_eV": {"r²SCAN+rVV10": 5.15}}, "aminated cristobalite": {"is": "α-cristobalite SiO₂(101) with 4.9 NH₂ per nm²", "note": "Its top sheet keeps the crystal's tilts. In r²SCAN+rVV10 another pattern of tilts is lower, by 9 meV for each NH₂.", "slab's_band_edges_from_the_vacuum_eV": {"r²SCAN+rVV10": {"highest_filled": -5.94, "lowest_empty": -0.5}, "HSE06-D3(BJ)": {"highest_filled": -6.7, "lowest_empty": -0.61}}}}, "precursor_on_the_clean_surfaces": {"Ru(0001)": {"cell": "1.01 nm², 64 atoms before the gas, 3×3 k-points and 540 eV", "doubts": ["Some of these results are doubtful; see the notes after them."], "whole_molecule": {"held_by": "10 bonds between its C and the face's Ru, 3 bonds between its Ru and the face's Ru and 1 bond between its O and the face's Ru", "shortest_distances_Å": {"its C to the face's Ru": 2.0, "its Ru to the face's Ru": 2.66, "its O to the face's Ru": 2.19}, "its_most_stretched_bond": "Ru–C, by 61%", "bader_charge_of_the_bound_molecule_e": -1.39, "binding_energy_eV": {"r²SCAN+rVV10": -4.17, "rev-vdW-DF2": -3.54, "optB88-vdW": -3.2, "spread": "0.97 eV (23%)"}, "vibrations": "calculated", "desorption": {"log10_prefactor_per_second_at_250_C": 18.9, "log10_rate_constant_per_second": {"r²SCAN+rVV10": [-32.3, -22.5, -15.8], "rev-vdW-DF2": [-24.7, -16.3, -10.7], "optB88-vdW": [-20.7, -13.1, -8.0], "spread": [11.6, 9.4, 7.8]}}}, "fastest_reaction_by_r²SCAN+rVV10_at_250_C": {"equation": "Ru(tmm)(CO)₃ → C₇H₅O₃Ru* + H*, by C–H scission", "doubts": ["Its top is the highest structure on the lowest way through all that DFT's search calculated, and may be no true saddle.", "Some of these results are doubtful; see the notes after them."], "sort": "scission of one of its C–H bonds", "lengths_at_its_top_Å": {"C–H, parting": 1.57}, "bader_charge_of_the_gas's_atoms_at_its_end_e": -1.74, "barrier_eV": {"r²SCAN+rVV10": 0.26, "rev-vdW-DF2": 0.26, "optB88-vdW": 0.31, "spread": "0.05 eV (19%)"}, "top_eV": {"r²SCAN+rVV10": -3.91, "rev-vdW-DF2": -3.27, "optB88-vdW": -2.89, "spread": "1.02 eV (26%)"}, "reaction_energy_eV": {"r²SCAN+rVV10": -4.55, "rev-vdW-DF2": -3.88, "optB88-vdW": -3.49, "spread": "1.06 eV (23%)"}, "vibrations": "calculated", "log10_prefactor_per_second_at_250_C": 13.1, "notes_on_the_results": {"doubts": ["An approximate top stands in for its transition state, so its rate is rough."]}}, "log10_rate_of_the_fastest_reaction_per_site_per_second": {"r²SCAN+rVV10": [4.2, 4.2, 4.1], "rev-vdW-DF2": [4.2, 4.2, 4.1], "optB88-vdW": [4.2, 4.2, 4.1], "spread": [0.0, 0.0, 0.0]}, "other_reactions": [{"equation": "Ru(tmm)(CO)₃ → Ru(tmm)(CO)₂* + CO*", "doubts": ["Some of these results are doubtful; see the notes after them."], "r²SCAN+rVV10": {"top_eV": -3.94, "reaction_energy_eV": -4.26}, "notes_on_the_results": {"doubts": ["At 250 °C its product mostly falls back.", "Its top has no imaginary vibration among the atoms that were moved, so it's very flat, or needs more of the face to move.", "Its reaction energy is that of a lower form of the product, to which no way was calculated."]}}], "notes_on_the_results": {"doubts": ["The bound molecule has a bond far longer than in the gas (Ru–C, by 61%), so it's only loosely called whole. Its binding, and the barriers that count from it, are those of a molecule that has already opened or partly come apart."]}}, "aminated cristobalite": {"cell": "1.63 nm², 120 atoms before the gas, 1×1 k-points and 540 eV", "whole_molecule": {"held_by": "no bond or hydrogen bond, going by distances", "shortest_distances_Å": {"its H to the face's O": 2.38}, "bader_charge_of_the_bound_molecule_e": -0.01, "binding_energy_eV": {"r²SCAN+rVV10": -0.57, "rev-vdW-DF2": -0.47, "optB88-vdW": -0.69, "HSE06-D3(BJ)": -0.61, "ωB97M-V": -0.6, "spread": "0.22 eV (39%)"}, "vibrations": "calculated", "desorption": {"log10_prefactor_per_second_at_250_C": 16.9, "log10_rate_constant_per_second": {"r²SCAN+rVV10": [11.4, 12.5, "at once"], "rev-vdW-DF2": [12.7, "at once", "at once"], "optB88-vdW": [10.1, 11.4, 12.3], "HSE06-D3(BJ)": [11.0, 12.1, 12.9], "ωB97M-V": [11.1, 12.3, 13.0], "spread": [2.6, null, null]}}}, "fastest_reaction_by_r²SCAN+rVV10_at_250_C": {"equation": "Ru(tmm)(CO)₃ → Ru(tmm)(CO)₂* + CO", "sort": "loss of its CO to the gas", "lengths_at_its_top_Å": {"Ru–C, parting": 2.6, "Ru–N, forming": 2.81}, "barrier_eV": {"r²SCAN+rVV10": 1.6, "rev-vdW-DF2": 1.57, "optB88-vdW": 1.48, "HSE06-D3(BJ)": 1.64, "ωB97M-V": 1.53, "spread": "0.16 eV (10%)"}, "top_eV": {"r²SCAN+rVV10": 1.03, "rev-vdW-DF2": 1.1, "optB88-vdW": 0.79, "HSE06-D3(BJ)": 1.03, "ωB97M-V": 0.93, "spread": "0.31 eV (30%)"}, "reaction_energy_with_the_by_product_in_the_gas_eV": {"r²SCAN+rVV10": 0.48, "rev-vdW-DF2": 0.53, "optB88-vdW": 0.31, "HSE06-D3(BJ)": 0.35, "ωB97M-V": 0.22, "spread": "0.31 eV (65%)"}, "desorption_barrier_of_the_by_product_eV": {"r²SCAN+rVV10": 0.16, "rev-vdW-DF2": 0.07, "optB88-vdW": 0.17, "HSE06-D3(BJ)": 0.11, "ωB97M-V": 0.17, "spread": "0.10 eV (62%)"}, "vibrations": "calculated", "log10_prefactor_per_second_at_250_C": 13.0, "notes_on_the_results": {"doubts": ["A path with a saddle 0.38 eV lower was passed over, for its poorer product or its other stages."]}}, "log10_rate_of_the_fastest_reaction_per_site_per_second": {"r²SCAN+rVV10": [-10.6, -10.5, -8.8], "rev-vdW-DF2": [-12.1, -11.2, -9.4], "optB88-vdW": [-8.9, -8.3, -6.9], "HSE06-D3(BJ)": [-10.7, -10.5, -8.8], "ωB97M-V": [-10.3, -9.6, -8.0], "spread": [3.2, 2.9, 2.5]}, "other_reactions": [{"equation": "N–H* + Ru(tmm)(CO)₃ → N–Ru(CO)₃(tmm·H)*", "doubts": ["Some of these results are doubtful; see the notes after them."], "r²SCAN+rVV10": {"top_eV": 0.54, "reaction_energy_eV": -0.37}, "notes_on_the_results": {"doubts": ["At 250 °C its product mostly falls back.", "A path with a saddle 0.17 eV lower was passed over, for its poorer product or its other stages.", "Its reaction energy is that of a lower form of the product, to which no way was calculated."]}}]}}, "inhibitor_on_the_clean_surfaces": {"Ru(0001)": {"cell": "1.01 nm², 64 atoms before the gas, 3×3 k-points and 510 eV", "whole_molecule": {"held_by": "3 bonds between its C and the face's Ru and 1 bond between its N and the face's Ru", "shortest_distances_Å": {"its C to the face's Ru": 2.15, "its N to the face's Ru": 2.21}, "its_most_stretched_bond": "C–C, by 4%", "bader_charge_of_the_bound_molecule_e": -0.29, "binding_energy_eV": {"r²SCAN+rVV10": -3.48, "rev-vdW-DF2": -3.03, "optB88-vdW": -2.75, "spread": "0.73 eV (21%)"}, "vibrations": "calculated", "desorption": {"log10_prefactor_per_second_at_250_C": 19.0, "log10_rate_constant_per_second": {"r²SCAN+rVV10": [-22.2, -14.3, -8.9], "rev-vdW-DF2": [-16.8, -10.0, -5.3], "optB88-vdW": [-13.5, -7.2, -3.0], "spread": [8.7, 7.1, 5.9]}}}, "fastest_reaction_by_r²SCAN+rVV10_at_250_C": {"equation": "aniline → NHPh* + H*, by N–H scission", "doubts": ["Some of these results are doubtful; see the notes after them."], "sort": "scission of its N–H bond", "lengths_at_its_top_Å": {"N–H, parting": 1.45}, "bader_charge_of_the_gas's_atoms_at_its_end_e": -1.01, "barrier_eV": {"r²SCAN+rVV10": 0.95, "rev-vdW-DF2": 0.91, "optB88-vdW": 0.94, "spread": "0.04 eV (4%)"}, "top_eV": {"r²SCAN+rVV10": -2.53, "rev-vdW-DF2": -2.12, "optB88-vdW": -1.8, "spread": "0.73 eV (29%)"}, "reaction_energy_eV": {"r²SCAN+rVV10": -3.47, "rev-vdW-DF2": -3.03, "optB88-vdW": -2.73, "spread": "0.74 eV (21%)"}, "vibrations": "calculated and estimated", "log10_prefactor_per_second_at_250_C": 13.3, "notes_on_the_results": {"doubts": ["By r²SCAN+rVV10 at 250 °C its H could return within a second, so its rate holds only if that H is carried off.", "Its reaction energy is that of a lower form of the product, to which no way was calculated."]}}, "log10_rate_of_the_fastest_reaction_per_site_per_second": {"r²SCAN+rVV10": [4.1, 5.3, 5.3], "rev-vdW-DF2": [4.6, 5.3, 5.3], "optB88-vdW": [4.2, 5.3, 5.3], "spread": [0.5, 0.0, 0.0]}, "other_reactions": [{"equation": "aniline → C₆H₆N* + H*, by C–H scission", "r²SCAN+rVV10": {"top_eV": -2.55, "reaction_energy_eV": -3.14}}]}, "aminated cristobalite": {"cell": "1.63 nm², 120 atoms before the gas, 1×1 k-points and 540 eV", "whole_molecule": {"held_by": "1 hydrogen bond between its H and the face's O, 1 hydrogen bond between its N and the face's H and 1 hydrogen bond between its H and the face's N", "shortest_distances_Å": {"its H to the face's O": 2.18, "its N to the face's H": 2.35, "its H to the face's N": 2.37}, "bader_charge_of_the_bound_molecule_e": 0.0, "binding_energy_eV": {"r²SCAN+rVV10": -0.74, "rev-vdW-DF2": -0.65, "optB88-vdW": -0.82, "HSE06-D3(BJ)": -0.78, "ωB97M-V": -0.75, "spread": "0.17 eV (23%)"}, "vibrations": "calculated", "desorption": {"log10_prefactor_per_second_at_250_C": 17.0, "log10_rate_constant_per_second": {"r²SCAN+rVV10": [9.5, 11.0, 11.9], "rev-vdW-DF2": [10.5, 11.8, 12.6], "optB88-vdW": [8.5, 10.2, 11.2], "HSE06-D3(BJ)": [9.0, 10.6, 11.6], "ωB97M-V": [9.4, 10.9, 11.8], "spread": [2.0, 1.6, 1.4]}}}, "fastest_reaction_by_r²SCAN+rVV10_at_250_C": {"equation": "NH₂* + aniline → NHPh* + NH₃", "sort": "condensation of its N–H with the face's N–H group", "lengths_at_its_top_Å": {"N–H, parting": 1.49, "H–N, forming": 1.14, "Si–N, forming": 2.43}, "barrier_eV": {"r²SCAN+rVV10": 1.55, "rev-vdW-DF2": 1.49, "optB88-vdW": 1.53, "HSE06-D3(BJ)": 1.58, "ωB97M-V": 1.72, "spread": "0.23 eV (15%)"}, "top_eV": {"r²SCAN+rVV10": 0.82, "rev-vdW-DF2": 0.83, "optB88-vdW": 0.71, "HSE06-D3(BJ)": 0.8, "ωB97M-V": 0.97, "spread": "0.26 eV (32%)"}, "reaction_energy_with_the_by_product_in_the_gas_eV": {"r²SCAN+rVV10": -0.25, "rev-vdW-DF2": -0.2, "optB88-vdW": -0.31, "HSE06-D3(BJ)": -0.32, "ωB97M-V": -0.27, "spread": "0.12 eV (48%)"}, "desorption_barrier_of_the_by_product_eV": {"r²SCAN+rVV10": 0.44, "rev-vdW-DF2": 0.4, "optB88-vdW": 0.46, "HSE06-D3(BJ)": 0.44, "ωB97M-V": 0.42, "spread": "0.06 eV (14%)"}, "vibrations": "calculated", "log10_prefactor_per_second_at_250_C": 11.7}, "log10_rate_of_the_fastest_reaction_per_site_per_second": {"r²SCAN+rVV10": [-9.6, -7.8, -6.6], "rev-vdW-DF2": [-9.8, -8.0, -6.7], "optB88-vdW": [-8.4, -6.8, -5.7], "HSE06-D3(BJ)": [-9.4, -7.7, -6.5], "ωB97M-V": [-11.5, -9.3, -7.8], "spread": [3.1, 2.5, 2.1]}, "other_reactions": [{"equation": "aniline → NHPh* + H*, by N–H scission, opening one of the face's Si–O bonds", "r²SCAN+rVV10": {"top_eV": 1.46, "reaction_energy_eV": 0.76}, "notes_on_the_results": {"doubts": ["At 250 °C its product mostly falls back."]}}]}}, "inhibitor_layers": {"Ru(0001)": {"form": "a layer of C₆H₆N from aniline, held by N–Ru and C–Ru bonds (aniline → C₆H₆N* + ½ H₂)", "molecules_in_the_cell": 3, "molecules_per_nm2": 1.9, "height_Å": 2.6, "bonds_to_the_face": {"N–Ru": {"for_each_molecule": 1.0, "mean_Å": 2.14}, "C–Ru": {"for_each_molecule": 4.7, "mean_Å": 2.28}}, "share_of_the_face_hidden_from_above": 0.74, "widest_opening_from_above_Å": 3.6, "widest_opening_with_one_missing_Å": 6.8, "energy_of_adding_the_first_eV": {"r²SCAN+rVV10": -2.85, "rev-vdW-DF2": -2.47, "optB88-vdW": -2.26, "spread": "0.59 eV (21%)"}, "loss_by_H₂": {"equation": "C₆H₆N* + H₂ → aniline + H*", "doubts": ["Some of these results are doubtful; see the notes after them."], "top_eV": {"rev-vdW-DF2": -0.07, "optB88-vdW": 0.04}, "note": "In r²SCAN+rVV10 its top is crossed far faster than this, and the rate is set by the escape of what leaves.", "reaction_energy_with_the_by_product_adsorbed_eV": {"rev-vdW-DF2": -0.86, "optB88-vdW": -0.77}, "reaction_energy_with_the_by_product_in_the_gas_eV": {"r²SCAN+rVV10": 1.84, "rev-vdW-DF2": 1.58, "optB88-vdW": 1.45, "spread": "0.39 eV (21%)"}, "vibrations": "calculated", "log10_rate_per_molecule_per_second": {"r²SCAN+rVV10": [-14.5, -9.3, -6.3], "rev-vdW-DF2": [-10.7, -6.8, -4.2], "optB88-vdW": [-9.2, -5.6, -3.2], "spread": [5.3, 3.7, 3.1]}, "notes_on_the_results": {"doubts": ["The layer is crowded, in that its weakest molecule gains 0.5 eV less than a lone one in r²SCAN+rVV10. Any one molecule's loss can relieve that, so a fast loss may only thin the layer."]}}}, "aminated cristobalite": {"no_layer": "No layer was built, since by r²SCAN+rVV10 the whole molecule leaves within a second even at 100 °C, and no reaction that was found would leave a lasting product within an hour at 1 kPa and up to 400 °C."}}, "precursor_on_a_full_layer": {"Ru(0001)": {"cell": "1.57 nm², with 139 atoms in the slab and its layer, 2×2 k-points and a cutoff of 540 eV", "not_searched": ["No further reaction was searched, since in the learned potential the precursor reacts freely with the face itself."], "whole_molecule": {"held_by": "bonding of its C to the face's Ru, bonding of its Ru to the face's Ru, bonding of its O to the face's Ru and hydrogen bonding of its O to an inhibitor's H", "shortest_distances_Å": {"its C to the face's Ru": 1.94}, "height_of_its_Ru_above_the_undisturbed_layer's_highest_heavy_atom_Å": 0.1, "bader_charge_of_the_bound_molecule_e": -1.5, "binding_energy_eV": {"r²SCAN+rVV10": -3.82, "rev-vdW-DF2": -3.33, "optB88-vdW": -3.19, "spread": "0.63 eV (16%)"}, "vibrations": "estimated", "desorption": {"log10_prefactor_per_second_at_250_C": 20.4, "log10_rate_constant_per_second": {"r²SCAN+rVV10": [-24.7, -16.1, -10.2], "rev-vdW-DF2": [-18.9, -11.3, -6.3], "optB88-vdW": [-17.1, -9.9, -5.1], "spread": [7.6, 6.2, 5.1]}}}, "fastest_reaction_by_r²SCAN+rVV10_at_250_C": {"equation": "Ru(tmm)(CO)₃ → Ru(tmm)(CO)₂* + CO*", "doubts": ["Some of these results are doubtful; see the notes after them."], "sort": "scission of its Ru–CO bond", "lengths_at_its_top_Å": {"Ru–C, parting": 2.75}, "barrier_eV": {"r²SCAN+rVV10": 0.11, "rev-vdW-DF2": 0.12, "optB88-vdW": 0.13, "spread": "0.02 eV (18%)"}, "top_eV": {"r²SCAN+rVV10": -3.72, "rev-vdW-DF2": -3.21, "optB88-vdW": -3.06, "spread": "0.66 eV (18%)"}, "reaction_energy_eV": {"r²SCAN+rVV10": -4.05, "rev-vdW-DF2": -3.57, "optB88-vdW": -3.37, "spread": "0.68 eV (17%)"}, "vibrations": "estimated", "log10_prefactor_per_second_at_250_C": 12.9, "notes_on_the_results": {"doubts": ["By r²SCAN+rVV10 at 250 °C its product mostly falls back, so its rate rests on the assumed further step, and would be higher if that is quicker."]}}, "log10_rate_of_the_fastest_reaction_per_site_per_second": {"r²SCAN+rVV10": [2.9, 2.4, 2.0], "rev-vdW-DF2": [2.9, 2.4, 2.1], "optB88-vdW": [2.3, 1.9, 1.6], "spread": [0.6, 0.5, 0.5]}}}, "precursor_on_a_layer_with_one_molecule_missing": {"Ru(0001)": {"cell": "1.57 nm², with 126 atoms in the slab and its layer, 2×2 k-points and a cutoff of 540 eV", "not_searched": ["No further reaction was searched, since in the learned potential the precursor reacts freely with the face itself."], "whole_molecule": {"held_by": "bonding of its C to the face's Ru, bonding of its Ru to the face's Ru and bonding of its O to the face's Ru", "shortest_distances_Å": {"its C to the face's Ru": 1.94}, "height_of_its_Ru_above_the_undisturbed_layer's_highest_heavy_atom_Å": 0.1, "bader_charge_of_the_bound_molecule_e": -1.24, "binding_energy_eV": {"r²SCAN+rVV10": -4.12, "rev-vdW-DF2": -3.48, "optB88-vdW": -3.31, "spread": "0.81 eV (20%)"}, "vibrations": "estimated", "desorption": {"log10_prefactor_per_second_at_250_C": 18.9, "log10_rate_constant_per_second": {"r²SCAN+rVV10": [-30.0, -20.6, -14.3], "rev-vdW-DF2": [-22.3, -14.4, -9.1], "optB88-vdW": [-20.3, -12.8, -7.7], "spread": [9.7, 7.8, 6.6]}}}, "fastest_reaction_by_r²SCAN+rVV10_at_250_C": {"equation": "Ru(tmm)(CO)₃ → Ru(tmm)(CO)₂* + CO*", "doubts": ["Some of these results are doubtful; see the notes after them."], "sort": "scission of its Ru–CO bond", "lengths_at_its_top_Å": {"Ru–C, parting": 2.36}, "barrier_eV": {"r²SCAN+rVV10": 0.18, "rev-vdW-DF2": 0.15, "optB88-vdW": 0.12, "spread": "0.06 eV (33%)"}, "top_eV": {"r²SCAN+rVV10": -3.94, "rev-vdW-DF2": -3.33, "optB88-vdW": -3.19, "spread": "0.75 eV (19%)"}, "reaction_energy_eV": {"r²SCAN+rVV10": -4.14, "rev-vdW-DF2": -3.57, "optB88-vdW": -3.38, "spread": "0.76 eV (18%)"}, "vibrations": "estimated", "log10_prefactor_per_second_at_250_C": 12.9, "notes_on_the_results": {"doubts": ["By r²SCAN+rVV10 at 250 °C its product mostly falls back, so its rate rests on the assumed further step, and would be higher if that is quicker, as when its parts move apart on the metal or one of them desorbs."]}}, "log10_rate_of_the_fastest_reaction_per_site_per_second": {"r²SCAN+rVV10": [0.5, 0.4, 0.4], "rev-vdW-DF2": [1.3, 1.1, 1.0], "optB88-vdW": [1.1, 0.9, 0.8], "spread": [0.8, 0.7, 0.6]}}}, "comparison": {"about": "These are calculated steps on ideal slabs, and no forecast of whether or where a film grows, even where the methods agree. A rule that we built on such steps called 22 of 50 published cases of selective deposition rightly (44%), where always saying “no selectivity” gets 25. What follows comes from the same states as the rates above. The precursor's uptake is how often an empty site gains it for at least a second. Where the bound molecule stays that long, every collision is assumed to count, less any that a calculated saddle before that state turns back. Otherwise it's the collisions times the chance of its likeliest reaction that leaves its central atom there. It has a range where a product can fall back or carry that atom off, or where the whole molecule, if it ignored its neighbours, would fill most sites but leaves within a second, as the further step that uses that state up takes a second or no time. Where r²SCAN+rVV10 has a by-product leave within that second, its calculated exit is the further step, and gives no range. By our own criterion the inhibitor stays where a lone molecule takes the layer's form within 100 s at 100 Pa, and then can't return to the gas within a second. A form that loses an H to a metal, or an acidic one to a bare metallic nitride's N or a metal's adsorbed O (whose hop to the metal is assumed), stays instead unless it's over 0.2 eV uphill in free energy, with that H adsorbed or gone as H₂ at 0.1 Pa, and always where we lack the H's energy. The layer is then taken to be complete, unless heat removes one of its molecules, or takes one over the top of a scission on a metal (other than a β hydrogen's), within a second, which may only thin it, and the precursor then has no rate. Nor has it where a form that wouldn't last crosses such a top, or loses one of two fragments other than H, sooner than it returns to the gas. Otherwise, where no form stays the surface is taken to be clean, though a few molecules may still break there, and where only another form does, whose layer wasn't calculated, the precursor has no rate. A layer is full by our own cut-off on what a further molecule gains, and a missing molecule's site is as it was before the inhibitor came. Further bonds, cross-links and reactions of a molecule's leftover ligands are left out, and only a few sorts of loss were searched. A form that has given off a by-product is assumed not to return, though on a hydroxylated oxide it might, by taking a neighbouring OH's proton.", "the_inhibitor's_fate": {"Ru(0001)": {"note": "These leave out its decomposition, which has no calculated rate.", "r²SCAN+rVV10": ["stays unless it decomposes", "stays unless it decomposes", "stays unless it decomposes"], "rev-vdW-DF2": ["stays unless it decomposes", "stays unless it decomposes", "stays unless it decomposes"], "optB88-vdW": ["stays unless it decomposes", "stays unless it decomposes", "stays unless it decomposes"]}, "aminated cristobalite": {"r²SCAN+rVV10": ["reacts too slowly to stay", "reacts too slowly to stay", "reacts too slowly to stay"], "rev-vdW-DF2": ["reacts too slowly to stay", "reacts too slowly to stay", "reacts too slowly to stay"], "optB88-vdW": ["reacts too slowly to stay", "reacts too slowly to stay", "reacts too slowly to stay"], "HSE06-D3(BJ)": ["reacts too slowly to stay", "reacts too slowly to stay", "reacts too slowly to stay"], "ωB97M-V": ["reacts too slowly to stay", "reacts too slowly to stay", "reacts too slowly to stay"]}}, "log10_of_the_precursor's_uptake_on_Ru(0001)_over_that_on_aminated cristobalite": {"without the inhibitor": {"r²SCAN+rVV10": ["12.0 to 14.8", "10.6 to 14.7", "9.6 to 12.9"], "rev-vdW-DF2": ["13.2 to 16.4", "11.6 to 15.4", "10.5 to 13.5"], "optB88-vdW": ["9.7 to 13.2", "8.8 to 12.4", "8.1 to 11.1"], "spread": [3.5, 3.0, 2.4]}}, "at_250_C": {"the inhibitor": "By r²SCAN+rVV10, on Ru(0001) the inhibitor stays unless it decomposes, and on aminated cristobalite it reacts too slowly to stay. On Ru(0001) one more molecule would still lower the free energy, by about 0.2 eV, so a real layer may be denser, and may block better. On Ru(0001) no rate is given for the layer's loss by heat. The film's own surface is like Ru(0001), so in this model further doses of the inhibitor would fare on the film as they do there.", "without the inhibitor": "By r²SCAN+rVV10, on Ru(0001) the precursor binds by 4.2 eV and stays, and is assumed to be taken up at every collision, which is an upper limit, as any barrier on its way in is left out. On Ru(0001) its bound state already has a bond far longer than in the gas, and so is partly reacted. On aminated cristobalite the precursor is taken up by reacting (Ru(tmm)(CO)₃ → Ru(tmm)(CO)₂* + CO), at under 10^-10 s⁻¹, or at about 10^-6 s⁻¹ if the product of another path (N–H* + Ru(tmm)(CO)₃ → N–Ru(CO)₃(tmm·H)*), which can fall back, is used up at once. On aminated cristobalite that reaction may have an easier way than the one that is given, so the rate may be too low. Its calculated uptake is at least tenfold faster on Ru(0001) by all 3 methods."}}, "run_times": {"about": "Measured hours of all the calculations that this pair draws on, most of which other records share. A card is a GPU.", "programs": ["dft", "dft", "PET-MAD-S 1.6.0", "dft-python", "simple-dftd3 1.7"], "r²SCAN+rVV10": {"core_hours": 1319.58}, "rev-vdW-DF2": {"core_hours": 145.56}, "optB88-vdW": {"core_hours": 155.68}, "HSE06-D3(BJ)": {"core_hours": 35.29}, "ωB97M-V": {"core_hours": 173.71, "card_hours": 0.01}, "searches, and other runs": {"core_hours": 470.31, "card_hours": 0.22}}}